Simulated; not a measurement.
{"formula": "MgSO4", "space_group": "Cmcm", "property": "point defect", "of": {"defect": "Zn on Mg's site"}, "method": {"name": "HSE06 supercell at one k-point, with the atoms held where r²SCAN left them after a search in PBEsol, and corrected for its size", "program": "VASP 6.6.1, with our DFT code for the band gap and the permittivities, and pydefect 0.10.1 for the correction", "known_error": "This sort of defect wasn't checked systematically, but donors' levels deeper than 0.1 eV were 0.3 eV from measured ones on average, and anion vacancies' 0.5 eV."}, "notes": ["Charges from +2 to −2 were calculated, in a supercell of 96 atoms whose images lie 10.4 Å apart. There, at one mean-value k-point, away from Γ, VASP relaxed 15 defect structures with PBEsol, and then, with r²SCAN, the best at each charge that the defect held. A relaxation stops, often at its first step in the second functional, once it is predicted to gain under 4 meV more in the first or 8 meV in the second, and that gain is counted. One that runs out of steps may have up to 50 meV left. The size correction (after Kumagai and Oba) uses a static permittivity of 5.0 to 8.6 by axis.", "An electron that might trap itself beside it wasn't sought.", "The remaining notes are on the crystal's structure and ground state.", "The gap in r²SCAN is typically 20 to 30% too narrow, by our tests."], "caution": "Some of these results are doubtful; see the notes after them.", "values": {"stable_charges": null, "transition_levels": null}, "structure": {"cell": {"a": 5.184, "b": 7.899, "c": 6.464}, "sites": [["Mg", "4a", 0, 0, 0], ["S", "4c", 0, 0.351, 0.25], ["O", "8f", 0, 0.2493, 0.0621], ["O", "8g", 0.2346, 0.4622, 0.25]], "relaxed_in": "r²SCAN", "starting_structure": "a measured one from the Crystallography Open Database"}, "ground_state": {"method": "r²SCAN", "program": "our DFT code", "energy_above_hull_meV_per_atom": 0, "magnetic_order": "none"}, "notes_on_the_results": {"notes": ["VASP then ran HSE06 on four of the defect's structures and on the perfect cell, with the atoms held. Those are the states that were stable in r²SCAN or might become so, and the hybrid hasn't tested any other charge. The valence-band top is the perfect cell's highest level, moved by r²SCAN's step from its k-point to the true top, and the gap of 7.8 eV is HSE06's by our DFT code.", "Its levels in HSE06 aren't settled, since the study in r²SCAN, with self-interaction taken out, traps a hole on it, and the hybrid binds it less than that study does, and by under 0.6 eV if at all, on a structure from that study.", "Counting from the valence-band top, the study from r²SCAN's energies, in the same gap, has (+1/0) at 0.89 eV; (0/−1) at 7.04 eV; (−1/−2) at 7.13 eV. That study's energy at a charge of +1 isn't plain r²SCAN's, whose self-interaction tends to spread a carrier. The trapped hole's energy is taken from its orbital, as calculated in the same structure without that carrier. Not all of that study's levels are settled.", "These further numbers aren't settled. By HSE06's own states, at +1, 0, −1 and −2, (+1/0) lies 0.18 eV inside the valence band, and (0/−2) lies 0.70 eV below the conduction-band bottom."]}, "run_times": {"this_property": ["Our DFT code, r²SCAN single point (12 atoms, 72 k-points): 6 s on 4 vCPUs (AMD EPYC).", "Our DFT code, HSE06 single point with band energies (12 atoms, 48 k-points, bands at 1 k-point): 16 s on 16 vCPUs (AMD EPYC).", "Our DFT code, r²SCAN single point with band energies (12 atoms, 180 k-points, bands at 4 k-points): 10 s on 4 vCPUs (AMD EPYC).", "Our DFT code, r²SCAN DFPT Γ-point phonons, permittivity and Born charges with their ground state (12 atoms, 72 k-points, further k-points of its own for the field's response): 17 s on 16 vCPUs (AMD EPYC).", "pydefect, finite-size charge corrections, 25 runs: 2 to 4 s each on 4 vCPUs, summing to 69 s.", "Its runs, timed or not, include those on the perfect crystal, and the semilocal search for the defect's structures."]}}